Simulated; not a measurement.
{"formula": "Y4Sb2AsSe", "space_group": "P2/m", "property": "orbital make-up of the electronic states", "method": {"name": "r²SCAN+rVV10, with Löwdin's projections of the states", "program": "our DFT code", "known_error": "In our tests on 61 crystals, our DFT code and VASP agreed within 0.05 eV on a centre and 1 point on a share nine times in ten, but another choice of orbitals often changes a share by 10 to 60% of itself, and typically moves a centre by 0.1 eV, or by 0.3 for an early metal's d and 0.7 for a metal's p."}, "notes": ["Our DFT code projects the states on free atoms' orbitals, made orthogonal by Löwdin's method, and our own script averages over energy, so counts and shares are approximate.", "A shell's centre is the mean energy of the middle 80% of its filled states, over all its element's atoms, and its marks are the means around their 10% and 90% points. Its count includes its share of the bonds, so a formally empty shell has one too.", "Energies are from the Fermi level, and states are counted down to −17 eV. A shell may have gaps between its marks, so its centre is a mean and needn't be a level. Weight in a distant band can pull a mark far out, and the centre too.", "Densities of states are of both spins, and are converged to about 5%, except beside narrow peaks and in dips. Those at the Fermi level are averaged over about 0.1 eV, so beside a steep edge they take in its tail.", "The rest of the states lies in shells that aren't named, such as most elements' outer s, or in no orbital, as between the atoms. Most metals' empty p shells aren't projected on, so their neighbours' counts and shares take in part of that weight.", "The d shell of Y is wide enough to take in part of the neighbours' states, so its weight in the filled states and at the Fermi level can be too high.", "These states are calculated without spin–orbit coupling, which would split Sb 5p and Se 4p."], "structure": {"cell": {"a": 7.319, "b": 4.223, "c": 7.333, "beta": 109.36}, "sites": [["Y", "2m", 0.2405, 0, 0.7358], ["Y", "2n", 0.2484, 0.5, 0.2608], ["Sb", "1a", 0, 0, 0], ["Sb", "1e", 0.5, 0.5, 0], ["As", "1f", 0, 0.5, 0.5], ["Se", "1g", 0.5, 0, 0.5]], "relaxed_in": "r²SCAN+rVV10", "starting_structure": "a calculated one from the Alexandria database"}, "values": {"filled_shells": {"Y 4d": {"electrons_per_atom": 2.0, "centre_eV": null, "lower_mark_eV": null, "upper_mark_eV": -1.0}, "Sb 5s": {"electrons_per_atom": 1.5, "centre_eV": -9.69, "lower_mark_eV": -10.1, "upper_mark_eV": -8.8}, "Sb 5p": {"electrons_per_atom": 3.9, "centre_eV": -2.76, "lower_mark_eV": -4.3, "upper_mark_eV": -1.6}, "As 4s": {"electrons_per_atom": 1.5, "centre_eV": -11.27, "lower_mark_eV": -11.4, "upper_mark_eV": -10.6}, "As 4p": {"electrons_per_atom": 4.0, "centre_eV": -3.16, "lower_mark_eV": -4.3, "upper_mark_eV": -2.0}, "Se 4p": {"electrons_per_atom": 4.7, "centre_eV": -4.85, "lower_mark_eV": -5.5, "upper_mark_eV": -3.4}}, "states_at_the_fermi_level_per_eV_per_atom": 0.23, "mean_states_per_eV_per_atom_in_ranges_from_the_fermi_level": {"−1.5 to 0 eV": 0.15, "−0.3 to 0 eV": 0.2, "0 to 0.3 eV": 0.31, "0 to 1.5 eV": 0.47}, "shares_at_the_fermi_level_percent": {"Y 4d": 80, "Sb 5p": 9, "As 4p": 3, "Se 4p": 3, "the rest": 5}, "states_at_the_fermi_level_per_eV_per_atom_of_its_element": {"Y 4d": 0.37, "Sb 5s": 0.002, "Sb 5p": 0.081, "As 4s": 0.002, "As 4p": 0.06, "Se 4p": 0.046}}, "ground_state": {"method": "r²SCAN+rVV10", "program": "our DFT code", "energy_above_hull_meV_per_atom": 23, "magnetic_order": "none"}, "notes_on_the_results": {"notes": ["Part of Y 4d lies far down, among the s bands, which pull its lower mark down to −8.7 eV, and can pull its centre too, which comes out at −3.35 eV, so neither is given as a value.", "Within 1.5 eV of the Fermi level the density of states, per eV and atom and averaged over about 0.1 eV, is highest (0.75) at the upper end of that range. Within 1.5 eV of the Fermi level it is lowest (0.080) at −0.85 eV."]}, "run_times": {"this_property": ["Our DFT code, r²SCAN+rVV10 single point with density of states (8 atoms, 225 k-points, 1,600-point k-mesh for the density of states): 39 s on 16 vCPUs (AMD EPYC)."]}}